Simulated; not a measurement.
{"formula": "SrCa4Mg5", "space_group": "P4/mmm", "property": "plasma frequency and Fermi velocity", "method": {"name": "r²SCAN", "program": "The DFT code and BoltzTraP2 26.3.1", "known_error": "In our tests on 28 metals, its plasma frequencies missed the measured ones by 13% in the median and were mostly too high, most of all in the magnets Fe and FeSn, at 1.7 and 2.6 times the measured."}, "notes": ["BoltzTraP2 interpolated the bands from 2880 irreducible k-points. The sums over the Fermi surface are at 300 K, without spin–orbit coupling. The plasma frequency is Drude's, unscreened. All electrons are taken to have one mean free path λ, which isn't calculated. Correlations that make electrons heavier are left out."], "values": {"plasma_frequency_eV": 5.09, "rms_fermi_velocity_1e5_m_per_s": 6.36, "resistivity_times_mean_free_path_1e-16_ohm_m2": 12.9, "lowest_plasma_frequency_eV": 4.89, "highest_plasma_frequency_eV": 5.18, "resistivity_times_mean_free_path_along_best_axis_1e-16_ohm_m2": 12.5, "resistivity_times_mean_free_path_along_worst_axis_1e-16_ohm_m2": 14.0}, "structure": {"cell": {"a": 4.011, "c": 20.143}, "sites": [["Sr", "1a", 0, 0, 0], ["Ca", "2g", 0, 0, 0.2074], ["Ca", "2g", 0, 0, 0.4026], ["Mg", "1d", 0.5, 0.5, 0.5], ["Mg", "2h", 0.5, 0.5, 0.1123], ["Mg", "2h", 0.5, 0.5, 0.3049]], "relaxed_in": "r²SCAN", "starting_structure": "a calculated one from the Alexandria database"}, "ground_state": {"method": "r²SCAN", "program": "dft", "energy_above_hull_meV_per_atom": 28, "magnetic_order": "none"}, "notes_on_the_results": {"notes": ["The plasma frequency is 5.18 eV in the ab plane and 4.89 along c, with a root mean square of 5.09. On their own k-mesh, these sums have 0.79 states per eV and atom at the Fermi level.", "The resistivity times λ is 12.5 × 10⁻¹⁶ Ω m² in the ab plane and 14.0 along c, with a harmonic mean of 12.9."]}, "run_times": {"this_property": ["r²SCAN single point with band energies (10 atoms, 144 k-points, bands at 40 k-points): 22 s on 4 vCPUs (AMD EPYC).", "r²SCAN single point with band energies, 11 runs (10 atoms, 144 k-points): from 10 s (bands at 84 k-points) to 37 s (bands at 1,440 k-points) on 16 vCPUs (AMD EPYC), summing to 3.5 min.", "BoltzTraP2, band interpolation and Boltzmann transport, 6 runs (10 atoms): from 7 s (12 bands, 40 irreducible k-points) to 78 s (12 bands, 2,880 irreducible k-points) on 4 vCPUs (AMD EPYC), summing to 2.2 min.", "Together these used 67 vCPU-minutes."]}}